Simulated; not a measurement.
{"material": "amorphous Si₅₆Al₃₅Zr₉ oxynitride with 34% N", "family": "silicate glasses and oxynitrides", "design": {"base": "Si", "second": "Zr", "second_percent": 9, "third": "Al", "third_percent": 35, "fourth": null, "fourth_percent": 0, "nitrogen": 34}, "nominal_atomic_percent": {"Al": 13.67, "N": 20.72, "O": 40.22, "Si": 21.88, "Zr": 3.52}, "method": "One cell of this glass, which learned potentials quenched from the melt and DFT then relaxed. One cell's values scatter about the glass's. Springs kept the hot anions from pairing. So fast a quench leaves more disorder than a real glass has, and the composition may really crystallise or unmix. VASP then calculated the cells in r²SCAN+rVV10 at one k-point, without spin. A learned potential proposes how the ions follow a strain or a field, and directions in which it slides are pinned. That can leave one cell's modulus a fifth too high. The moduli are Voigt's averages, an upper bound. Neighbours are counted within 1.32 times the cation's usual distance to its three nearest anions, and their means are over the cations. The mean bond length averages each kind of bond's median. The formation energy is from the elements' crystals and molecules, with no correction. The electrons' responses are plain r²SCAN's. The spectrum is of independent electrons on a finer mesh, with the empty bands raised by HSE06's shift. Tauc's line is fitted where α is 30,000 to 200,000 per cm, and no gap is given where it ends well below the cells' lowest transitions. The index is at 633 nm, from ε∞ in a finite field, with that spectrum's dispersion.", "check_against_measurements": {"summary": "Against measurements on dense films and bulk glasses of oxides and oxynitrides, this method's mean error, and its root-mean-square error in a change, were: density 1% low and 5% (45 cases); Young's modulus 18% low and 21% (29 cases); index 1% high and 3% (34 cases); dielectric constant κ 3% low and 37% (76 cases); Tauc gap 13% low and 23% (31 cases, and 1 with no value). Over amorphous materials of all sorts, they were 1% high and 2% for 50 bond lengths, and 1% high and 13% for 53 coordination numbers. No formation energy or thermal conductivity was compared.", "properties": {"density": {"bar": "met", "least_change_taken_as_resolved": "12%"}, "Young's modulus": {"bar": "missed, with an error in a change of 21% (23% among films), against a bar of 11% and 64% for predicting no change", "least_change_taken_as_resolved": "26%"}, "refractive index": {"bar": "missed, with an error in a change of 4.1% among films, against a bar of 3.5% and 19% for predicting no change", "least_change_taken_as_resolved": "7%"}, "dielectric constant κ": {"bar": "missed, with an error in a change of 37% (45% among films), against a bar of 15% and 90% for predicting no change", "least_change_taken_as_resolved": "45%"}, "Tauc gap": {"bar": "missed, with an error in a change of 23%, against a bar of 9% and 39% for predicting no change", "least_change_taken_as_resolved": "26%"}, "mean bond length": {"bar": "missed, with an error in a change of 2.7% among films, against a bar of 2% and 22% for predicting no change", "least_change_taken_as_resolved": "4%"}, "mean coordination number": {"bar": "missed, with an error in a change of 13% (15% among films), against a bar of 10% and 69% for predicting no change", "least_change_taken_as_resolved": "17%"}}}, "atoms_in_the_cell": {"Al": 13, "N": 21, "O": 40, "Si": 22, "Zr": 4}, "density_g_per_cm3": 3.116, "youngs_modulus_gpa": 138.166, "mean_coordination": 4.231, "mean_bond_length_angstrom": 1.78, "formation_energy_ev_per_atom": -2.365, "bulk_modulus_gpa": 96.206, "shear_modulus_gpa": 54.8, "failures": [], "structure_from_the_learned_potential": {"cubic_cell_side_angstrom": 10.675, "positions_angstrom": {"Al": [[1.76, 9.631, 0.849], [7.659, 4.335, 2.226], [4.116, 2.961, 2.671], [1.689, 2.565, 3.645], [3.83, 0.458, 2.044], [7.517, 1.961, 4.565], [3.855, 0.533, 8.376], [10.61, 7.799, 1.837], [7.194, 0.048, 6.265], [8.518, 9.072, 8.514], [9.088, 7.737, 5.684], [9.611, 1.314, 7.568], [0.361, 8.996, 7.252]], "N": [[9.249, 4.895, 1.689], [7.744, 3.823, 4.29], [3.898, 4.19, 1.32], [7.379, 0.671, 2.796], [6.15, 5.322, 2.651], [0.701, 1.842, 7.769], [9.239, 9.058, 1.806], [0.53, 3.049, 2.348], [2.543, 3.873, 9.134], [2.062, 5.475, 6.848], [3.751, 6.577, 8.746], [4.657, 9.933, 3.132], [6.595, 8.766, 1.993], [8.294, 2.211, 8.533], [4.944, 1.716, 1.348], [2.511, 6.791, 4.7], [0.094, 7.577, 6.074], [5.412, 1.764, 8.548], [10.231, 6.902, 0.316], [1.635, 8.38, 2.248], [8.791, 0.996, 5.728]], "O": [[9.19, 9.174, 4.74], [7.194, 10.488, 8.039], [5.37, 4.509, 9.652], [3.715, 6.657, 2.464], [4.327, 3.468, 6.637], [6.369, 1.728, 6.025], [0.645, 10.437, 5.92], [10.167, 0.433, 3.461], [8.212, 6.208, 5.377], [6.424, 6.69, 8.726], [10.23, 4.673, 4.314], [5.344, 3.102, 3.948], [0.876, 5.983, 2.592], [2.814, 3.944, 3.846], [7.866, 8.942, 10.097], [2.981, 1.608, 3.009], [7.721, 6.712, 0.647], [10.072, 8.021, 8.551], [1.291, 8.81, 10.069], [6.746, 4.084, 7.474], [5.072, 6.615, 0.455], [9.163, 4.217, 6.821], [3.507, 9.915, 0.75], [9.475, 1.162, 1.149], [2.193, 8.248, 7.209], [1.176, 6.229, 9.178], [7.904, 8.204, 6.977], [1.275, 2.12, 5.215], [8.671, 4.887, 9.479], [2.822, 1.426, 9.54], [6.995, 0.771, 10.584], [4.095, 9.49, 8.631], [0.468, 2.552, 10.324], [9.767, 10.228, 7.872], [5.507, 5.477, 5.295], [4.85, 7.871, 6.696], [6.642, 9.809, 4.899], [7.276, 2.981, 1.291], [3.012, 0.678, 6.848], [1.292, 0.588, 1.209]], "Si": [[5.668, 2.796, 7.158], [2.154, 6.985, 3.086], [7.879, 8.353, 0.916], [10.592, 4.594, 2.665], [9.004, 5.766, 0.23], [2.394, 5.437, 8.516], [0.397, 7.508, 9.716], [6.625, 1.536, 1.313], [9.107, 0.04, 2.262], [5.173, 6.092, 9.556], [1.602, 6.95, 6.096], [8.26, 3.89, 8.212], [1.546, 1.176, 6.452], [1.552, 2.469, 9.11], [8.926, 4.701, 5.263], [6.337, 9.912, 3.3], [4.743, 5.54, 1.71], [0.291, 1.867, 1.107], [3.732, 8.12, 7.881], [6.127, 4.511, 4.13], [6.998, 1.17, 9.017], [9.902, 10.585, 4.968]], "Zr": [[4.182, 3.069, 10.284], [6.439, 6.755, 6.784], [3.41, 4.874, 5.451], [4.558, 8.499, 1.72]]}}, "structure_relaxed_by_dft": {"cubic_cell_side_angstrom": 10.652, "positions_angstrom": {"Al": [[1.753, 9.625, 0.816], [7.633, 4.337, 2.236], [4.029, 3.0, 2.67], [1.616, 2.538, 3.629], [3.821, 0.469, 2.078], [7.568, 1.921, 4.582], [3.859, 0.526, 8.389], [10.603, 7.738, 1.845], [7.197, 10.636, 6.261], [8.52, 9.047, 8.502], [9.098, 7.712, 5.631], [9.608, 1.292, 7.573], [0.377, 8.947, 7.244]], "N": [[9.216, 4.904, 1.698], [7.681, 3.799, 4.3], [3.888, 4.21, 1.294], [7.374, 0.67, 2.827], [6.148, 5.346, 2.658], [0.72, 1.828, 7.76], [9.229, 9.013, 1.814], [0.475, 3.029, 2.323], [2.565, 3.864, 9.117], [2.112, 5.443, 6.809], [3.76, 6.572, 8.725], [4.652, 9.895, 3.125], [6.582, 8.735, 1.993], [8.296, 2.183, 8.541], [4.935, 1.741, 1.418], [2.548, 6.763, 4.678], [0.117, 7.532, 6.054], [5.41, 1.733, 8.53], [10.227, 6.869, 0.308], [1.652, 8.366, 2.211], [8.8, 0.973, 5.737]], "O": [[9.209, 9.152, 4.698], [7.202, 10.452, 8.037], [5.39, 4.507, 9.63], [3.711, 6.649, 2.434], [4.297, 3.431, 6.649], [6.359, 1.684, 5.983], [0.669, 10.4, 5.913], [10.166, 0.449, 3.449], [8.199, 6.2, 5.34], [6.423, 6.697, 8.642], [10.195, 4.633, 4.31], [5.113, 3.282, 4.041], [0.827, 6.017, 2.608], [2.659, 3.972, 3.762], [7.866, 8.931, 10.08], [2.931, 1.61, 3.006], [7.702, 6.689, 0.619], [10.029, 7.964, 8.516], [1.279, 8.791, 10.018], [6.734, 4.008, 7.443], [5.095, 6.625, 0.433], [9.142, 4.192, 6.805], [3.498, 9.938, 0.754], [9.416, 1.135, 1.124], [2.183, 8.224, 7.207], [1.181, 6.208, 9.115], [7.924, 8.256, 6.916], [1.279, 2.107, 5.22], [8.646, 4.871, 9.45], [2.822, 1.422, 9.543], [6.943, 0.761, 10.588], [4.075, 9.468, 8.682], [0.45, 2.57, 10.287], [9.787, 10.193, 7.882], [5.492, 5.533, 5.323], [4.805, 7.953, 6.669], [6.637, 9.713, 4.902], [7.265, 2.984, 1.296], [3.035, 0.663, 6.851], [1.242, 0.584, 1.185]], "Si": [[5.651, 2.749, 7.127], [2.163, 6.99, 3.078], [7.863, 8.325, 0.919], [10.555, 4.588, 2.659], [8.99, 5.747, 0.22], [2.414, 5.42, 8.478], [0.396, 7.472, 9.676], [6.606, 1.538, 1.346], [9.091, 0.016, 2.261], [5.195, 6.092, 9.508], [1.628, 6.913, 6.067], [8.237, 3.858, 8.195], [1.57, 1.158, 6.451], [1.56, 2.47, 9.094], [8.885, 4.682, 5.255], [6.332, 9.858, 3.304], [4.755, 5.546, 1.69], [0.244, 1.864, 1.078], [3.712, 8.12, 7.89], [6.089, 4.561, 4.149], [6.993, 1.154, 9.019], [9.917, 10.558, 4.956]], "Zr": [[4.192, 3.077, 10.263], [6.406, 6.873, 6.705], [3.41, 4.779, 5.386], [4.53, 8.49, 1.687]]}}, "run_times": ["melt and quench on the learned potential PET-MAD-S 1.6, 5 runs (97 to 100 atoms): 6,294 to 6,880 s each on 4 vCPUs (AMD EPYC).", "r²SCAN+rVV10 relaxation in VASP, 6 runs (97 to 100 atoms): 171 to 528 s each on 16 vCPUs (AMD EPYC).", "r²SCAN response to a field in VASP, 4 runs (97 to 100 atoms): 1,132 to 1,198 s each on 16 vCPUs (AMD EPYC).", "r²SCAN+rVV10 force constants in VASP, 4 runs (97 to 100 atoms): 351 to 575 s each on 16 vCPUs (AMD EPYC).", "r²SCAN+rVV10 elastic constants in VASP, 6 runs (97 to 100 atoms): 459 to 660 s each on 16 vCPUs (AMD EPYC).", "HSE06 levels in VASP, 4 runs (97 to 100 atoms): 99 to 126 s each on 16 vCPUs (AMD EPYC, Intel Xeon).", "r²SCAN optical spectrum in VASP, 4 runs (97 to 100 atoms): 429 to 984 s each on 16 vCPUs (AMD EPYC).", "melt and quench on the learned potential PET-MAD-S 1.6 (with VASP's single points, to correct its pressure) (100 atoms): 2,905 s on 4 vCPUs (Intel Xeon)."]}